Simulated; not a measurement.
{"material": "amorphous Al₀.₇Sc₀.₃O₁.₅ on monolayer MoTe₂", "family": "amorphous insulators on monolayer channels", "design": {"channel": "MoTe2", "host": "Al", "guest": "Sc", "share": 0.3, "nitrogen": 0}, "what": "one cell of amorphous Al₀.₇Sc₀.₃O₁.₅", "formula": "Al32Sc14O69", "method": "Quenched from the melt with the learned potential PET-MAD, which also gave the vibrations, and relaxed with its cell in r²SCAN (our DFT code). The gap with vibrations is from one snapshot, so its difference from the gap at rest is noisy. A gap is at Γ. It passes over one filled level for every 20 anions, and up to as many empty ones that are spread over fewer than ten atoms. Our DFT code is version 0.2.0, and VASP is version 6.6.1, in our patched build r10. PET-MAD gives forces in two ways, as the gradient of its energy and by a quicker direct prediction, which needn't agree with it. This cell was quenched with the gradient, and the glasses in the method's own check against measurements with the direct forces. The optical permittivity is from r²SCAN in VASP.", "check_against_measurements": {"summary": "This method failed its check, against 20 barriers for holes by photoemission on MoS₂ and WS₂ of one or more layers. A change of insulator was 1.31 eV off (root mean square), where 0.5 was allowed and predicting no change gives 1.28. The values were 1.0 eV off, and the worst, one each of TiO₂ and ZnO, 2.5 eV. Three changes of channel on silica were 0.95 eV off, against 0.57. Six conduction edges by internal photoemission were from 0.4 eV too low to 1.4 eV too high. These figures are from before hydrogen was tethered to the anions in the melt. The channel's gap, which the barrier for electrons subtracts, is unchecked, as are the density, the permittivity and the bonds.", "properties": {}}, "caveats": ["By our own rule, a cell is partly crystallised if its cations' strongest Bragg peak is over half a perfect crystal's. Glassy ones have 0.15 to 0.4 of it, and some lie between.", "The hybrid's gaps of these glasses can miss those of real films by about 2 eV either way. Silica's is 9.9 eV against a measured 8.9 (Afanas'ev and Stesmans, 2000)."], "quench_ps": 13.8, "partly_crystallised": false, "density_g_cm3": 3.317, "optical_permittivity_zz": 3.248, "gap_ev": {"r2scan": 4.234, "hse06": 5.316, "dielectric_dependent_pbe0": 6.621, "dielectric_dependent_pbe0_with_vibrations": 6.268}, "cations": {"Al": {"anions_around": 4.562, "median_bond_angstrom": 1.805}, "Sc": {"anions_around": 5.929, "median_bond_angstrom": 2.128}}, "largest_force_left_ev_angstrom": 0.205, "structure_from_learned_potential": {"lattice_angstrom": [[10.963, 0.0, 0.0], [0.0, 10.963, 0.0], [0.0, 0.0, 10.963]], "sites_fractional": [["Sc", 0.8697, 0.1472, 0.0699], ["Al", 0.6279, 0.1201, 0.4902], ["Al", 0.7847, 0.3437, 0.569], ["Al", 0.945, 0.7672, 0.4937], ["Al", 0.6015, 0.8892, 0.6419], ["O", 0.3502, 0.3296, 0.4325], ["O", 0.841, 0.9848, 0.7533], ["O", 0.1988, 0.8519, 0.9898], ["Al", 0.7972, 0.6825, 0.2573], ["Sc", 0.623, 0.7417, 0.8627], ["O", 0.3491, 0.6941, 0.8492], ["O", 0.8842, 0.9213, 0.4771], ["Al", 0.3303, 0.8904, 0.0731], ["O", 0.0161, 0.8609, 0.8103], ["O", 0.3726, 0.234, 0.849], ["O", 0.412, 0.495, 0.2157], ["O", 0.4005, 0.0153, 0.9975], ["O", 0.5136, 0.3271, 0.0354], ["O", 0.179, 0.4353, 0.6267], ["Al", 0.179, 0.8098, 0.3272], ["O", 0.831, 0.6781, 0.4141], ["Al", 0.8689, 0.8095, 0.7532], ["Al", 0.4084, 0.6314, 0.9808], ["Al", 0.5262, 0.2757, 0.8816], ["O", 0.4446, 0.7071, 0.3003], ["O", 0.9605, 0.7782, 0.0742], ["Sc", 0.6813, 0.648, 0.5585], ["O", 0.6878, 0.2709, 0.4628], ["O", 0.6449, 0.8244, 0.037], ["Al", 0.3814, 0.3904, 0.0966], ["O", 0.5525, 0.8047, 0.5182], ["Al", 0.5427, 0.5478, 0.3091], ["Al", 0.9931, 0.3296, 0.4038], ["O", 0.2777, 0.2012, 0.6404], ["O", 0.3109, 0.5073, 0.0043], ["O", 0.4225, 0.1755, 0.2417], ["O", 0.2978, 0.5803, 0.4248], ["Sc", 0.9253, 0.0728, 0.595], ["O", 0.1416, 0.372, 0.3632], ["Sc", 0.5292, 0.1034, 0.1183], ["O", 0.3268, 0.7201, 0.6104], ["Al", 0.806, 0.8438, 0.0491], ["O", 0.5568, 0.6156, 0.7144], ["Al", 0.4092, 0.2334, 0.545], ["Al", 0.1805, 0.0742, 0.6568], ["O", 0.1846, 0.6877, 0.2273], ["O", 0.0033, 0.2751, 0.0836], ["O", 0.9299, 0.6965, 0.6426], ["O", 0.8302, 0.1899, 0.8851], ["Al", 0.2381, 0.4427, 0.4756], ["Al", 0.0658, 0.0552, 0.3684], ["O", 0.047, 0.1041, 0.7365], ["O", 0.3104, 0.857, 0.4264], ["O", 0.2514, 0.9256, 0.2052], ["O", 0.4155, 0.7549, 0.0785], ["O", 0.5234, 0.8854, 0.7832], ["Al", 0.5473, 0.7889, 0.1733], ["Sc", 0.7264, 0.2673, 0.2871], ["O", 0.8106, 0.7398, 0.8953], ["O", 0.9038, 0.458, 0.8073], ["O", 0.2564, 0.302, 0.1383], ["O", 0.1061, 0.7597, 0.4824], ["O", 0.8693, 0.9789, 0.9946], ["O", 0.0513, 0.5026, 0.0547], ["O", 0.8026, 0.3871, 0.0283], ["Sc", 0.1511, 0.2289, 0.0027], ["O", 0.8099, 0.2124, 0.6584], ["O", 0.6494, 0.0417, 0.6293], ["Al", 0.4227, 0.7148, 0.4661], ["Al", 0.2225, 0.8489, 0.5624], ["Al", 0.9721, 0.0161, 0.8596], ["O", 0.1672, 0.3566, 0.865], ["O", 0.0521, 0.9027, 0.3034], ["O", 0.0757, 0.0667, 0.9825], ["O", 0.1219, 0.9975, 0.5281], ["O", 0.9312, 0.4072, 0.5326], ["O", 0.9823, 0.1741, 0.4499], ["Al", 0.7323, 0.1124, 0.7679], ["Al", 0.2739, 0.2614, 0.2981], ["Al", 0.3125, 0.613, 0.2685], ["Sc", 0.0655, 0.9222, 0.1127], ["O", 0.6397, 0.653, 0.2194], ["O", 0.7931, 0.8434, 0.2239], ["O", 0.8921, 0.3559, 0.2794], ["Sc", 0.665, 0.4902, 0.0867], ["O", 0.9318, 0.0675, 0.2367], ["O", 0.1016, 0.6156, 0.8469], ["O", 0.5036, 0.9425, 0.2125], ["O", 0.2076, 0.1217, 0.3343], ["O", 0.5384, 0.5775, 0.4657], ["O", 0.6352, 0.4228, 0.2545], ["O", 0.5916, 0.1277, 0.859], ["Al", 0.8047, 0.3497, 0.8701], ["Al", 0.395, 0.6229, 0.7159], ["Al", 0.5663, 0.4418, 0.6954], ["Sc", 0.9477, 0.6328, 0.9763], ["O", 0.5624, 0.5925, 0.969], ["O", 0.2579, 0.9386, 0.7086], ["O", 0.644, 0.3757, 0.8301], ["O", 0.6998, 0.1648, 0.1369], ["O", 0.7073, 0.473, 0.6155], ["O", 0.8455, 0.5738, 0.1448], ["O", 0.3924, 0.4615, 0.7358], ["Al", 0.2787, 0.3392, 0.7449], ["Al", 0.9336, 0.4177, 0.1305], ["O", 0.7085, 0.0646, 0.3653], ["O", 0.7195, 0.7886, 0.6869], ["Al", 0.829, 0.9687, 0.3234], ["Sc", 0.4294, 0.0374, 0.8252], ["Al", 0.1618, 0.4974, 0.941], ["Sc", 0.1836, 0.7903, 0.83], ["Sc", 0.3734, 0.0142, 0.3283], ["Sc", 0.0069, 0.5163, 0.6772], ["O", 0.4664, 0.1002, 0.4778], ["O", 0.5195, 0.2942, 0.6397]]}, "structure_after_r2scan": {"lattice_angstrom": [[11.0, -0.063, -0.164], [-0.063, 10.686, -0.047], [-0.164, -0.047, 11.062]], "sites_fractional": [["Sc", 0.889, 0.1383, 0.0876], ["Al", 0.6046, 0.1288, 0.4967], ["Al", 0.7748, 0.3422, 0.5718], ["Al", 0.9474, 0.7653, 0.4995], ["Al", 0.6138, 0.8887, 0.6405], ["O", 0.3119, 0.3659, 0.4342], ["O", 0.8343, 0.9803, 0.746], ["O", 0.2132, 0.858, 0.9774], ["Al", 0.7976, 0.6749, 0.2629], ["Sc", 0.6223, 0.725, 0.8509], ["O", 0.3446, 0.6899, 0.8328], ["O", 0.8897, 0.9204, 0.4756], ["Al", 0.34, 0.8939, 0.0793], ["O", 0.0101, 0.8633, 0.823], ["O", 0.4009, 0.2103, 0.849], ["O", 0.4114, 0.4964, 0.2161], ["O", 0.4274, 0.9834, 0.9736], ["O", 0.5262, 0.3382, 0.0401], ["O", 0.1594, 0.5093, 0.6005], ["Al", 0.1869, 0.7809, 0.34], ["O", 0.8317, 0.671, 0.4196], ["Al", 0.8682, 0.8072, 0.76], ["Al", 0.4048, 0.6216, 0.9645], ["Al", 0.5439, 0.26, 0.9052], ["O", 0.4484, 0.7107, 0.2933], ["O", 0.9651, 0.7713, 0.0712], ["Sc", 0.6773, 0.6414, 0.5533], ["O", 0.6828, 0.2707, 0.4608], ["O", 0.6464, 0.8332, 0.0457], ["Al", 0.4452, 0.3371, 0.1771], ["O", 0.5698, 0.8162, 0.5075], ["Al", 0.5334, 0.5528, 0.3066], ["Al", 0.9618, 0.3287, 0.4053], ["O", 0.2653, 0.2197, 0.6496], ["O", 0.2829, 0.5542, 0.0375], ["O", 0.4918, 0.1941, 0.2442], ["O", 0.2321, 0.6143, 0.3431], ["Sc", 0.9262, 0.0751, 0.5982], ["O", 0.0981, 0.3978, 0.3575], ["Sc", 0.5939, 0.0184, 0.0587], ["O", 0.3378, 0.715, 0.583], ["Al", 0.8142, 0.8357, 0.0523], ["O", 0.5469, 0.6086, 0.7071], ["Al", 0.3817, 0.2583, 0.5375], ["Al", 0.1791, 0.079, 0.6626], ["O", 0.2343, 0.7779, 0.1864], ["O", 0.0284, 0.2666, 0.1226], ["O", 0.9363, 0.7014, 0.6484], ["O", 0.8511, 0.1825, 0.8833], ["Al", 0.2025, 0.4957, 0.4516], ["Al", 0.0665, 0.0518, 0.3728], ["O", 0.0469, 0.1001, 0.7412], ["O", 0.3163, 0.8683, 0.4179], ["O", 0.2604, 0.0307, 0.1402], ["O", 0.4221, 0.7406, 0.0721], ["O", 0.5334, 0.8697, 0.7735], ["Al", 0.5457, 0.7798, 0.1737], ["Sc", 0.6858, 0.2398, 0.2809], ["O", 0.8045, 0.733, 0.8988], ["O", 0.8996, 0.4657, 0.8217], ["O", 0.2833, 0.2997, 0.1701], ["O", 0.1079, 0.761, 0.4879], ["O", 0.8451, 0.9778, 0.9888], ["O", 0.043, 0.4934, 0.0641], ["O", 0.8056, 0.3709, 0.0344], ["Sc", 0.1767, 0.1952, 0.05], ["O", 0.8065, 0.211, 0.6609], ["O", 0.6263, 0.0525, 0.6397], ["Al", 0.4354, 0.7417, 0.452], ["Al", 0.2322, 0.8593, 0.5555], ["Al", 0.9589, 0.0251, 0.8667], ["O", 0.1925, 0.3381, 0.8977], ["O", 0.0873, 0.9027, 0.3006], ["O", 0.0559, 0.0616, 0.9978], ["O", 0.1278, 0.0014, 0.5305], ["O", 0.9168, 0.4091, 0.536], ["O", 0.9815, 0.1747, 0.4574], ["Al", 0.7345, 0.1117, 0.7714], ["Al", 0.2167, 0.2974, 0.3114], ["Al", 0.3165, 0.6323, 0.1955], ["Sc", 0.0943, 0.9033, 0.114], ["O", 0.6409, 0.6468, 0.2183], ["O", 0.7976, 0.8375, 0.2279], ["O", 0.8629, 0.3381, 0.2779], ["Sc", 0.6625, 0.4816, 0.0868], ["O", 0.9298, 0.058, 0.256], ["O", 0.0967, 0.6031, 0.8576], ["O", 0.4842, 0.9342, 0.1943], ["O", 0.2018, 0.141, 0.3448], ["O", 0.5284, 0.5822, 0.4613], ["O", 0.612, 0.4132, 0.2502], ["O", 0.6115, 0.1093, 0.8802], ["Al", 0.8131, 0.3431, 0.876], ["Al", 0.3837, 0.6137, 0.7006], ["Al", 0.565, 0.4358, 0.7028], ["Sc", 0.9432, 0.6152, 0.9708], ["O", 0.5617, 0.5842, 0.9594], ["O", 0.2676, 0.9415, 0.7051], ["O", 0.6495, 0.3562, 0.829], ["O", 0.7139, 0.1327, 0.1356], ["O", 0.7046, 0.4731, 0.6266], ["O", 0.8437, 0.5653, 0.1531], ["O", 0.3851, 0.4541, 0.7522], ["Al", 0.3001, 0.3178, 0.7831], ["Al", 0.9314, 0.4066, 0.1449], ["O", 0.6902, 0.0527, 0.3798], ["O", 0.7231, 0.7765, 0.6843], ["Al", 0.8171, 0.9685, 0.3313], ["Sc", 0.4353, 0.019, 0.8089], ["Al", 0.1592, 0.4859, 0.961], ["Sc", 0.1752, 0.7826, 0.831], ["Sc", 0.3757, 0.0562, 0.2968], ["Sc", 0.0012, 0.5228, 0.6793], ["O", 0.4425, 0.1216, 0.4705], ["O", 0.5088, 0.3066, 0.62]]}, "run_times": ["r²SCAN and HSE06 on the channel in our DFT code, 2 runs (3 to 12 atoms): 17 to 235 s each on 16 vCPUs (AMD EPYC, Intel Xeon).", "melt and quench of the film with PET-MAD, 16 runs (172 atoms): 2,615 to 3,579 s each on 4 vCPUs (AMD EPYC).", "relaxation of the sheet on the film with PET-MAD and D3, 16 runs (208 atoms): 387 to 1,013 s each on 4 vCPUs (AMD EPYC, Intel Xeon).", "r²SCAN+rVV10 relaxation of the stack in our DFT code, 16 runs (208 atoms): 104 to 449 s each on 16 vCPUs (AMD EPYC, Intel Xeon).", "melt, quench and vibrations of the glass with PET-MAD, on its energy's gradient, 6 runs (115 atoms): 3,943 to 4,009 s each on 4 vCPUs (AMD EPYC).", "r²SCAN relaxation of the glass in our DFT code, 6 runs (115 atoms): 74 to 357 s each on 16 vCPUs (AMD EPYC, Intel Xeon).", "levels of the glass in our DFT code, once with HSE06 and twice with dielectric-dependent PBE0, 6 runs (115 atoms): 177 to 557 s each on 16 vCPUs (AMD EPYC, Intel Xeon)."]}